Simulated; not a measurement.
{"subject": "GaSb with Al on 3.12% of the Ga sites (5.5×10²⁰ cm⁻³)", "series": ["Dopants on 3.12% of the Ga sites of GaSb (5.5×10²⁰ cm⁻³)", "Al on Ga in GaSb"], "host": {"name": "GaSb", "space_group": "F-43m", "conventional_vectors_ang": {"a": [0.0, 0.0, -6.105], "b": [0.0, 6.105, 0.0], "c": [6.105, 0.0, 0.0]}, "about": "Its lattice was relaxed beforehand in our DFT code, with r²SCAN+rVV10.", "conduction_edge_at": "Γ", "valence_edge_at": "Γ"}, "cell": {"about": "One neutral dopant in a periodic cell with the undoped lattice, so the dopants form an ordered array, all of them substitutional, with no pairs, clusters or compensating defects. It doesn't show whether so much can be dissolved, or how much of it would be active in a real sample. In particular, one neutral dopant can't form a negative DX centre by taking another's electron.", "formula": "Ga31Sb32Al", "nearest_dopants_apart_ang": 12.2, "vectors_ang": [[12.209, 0.0, 0.0], [0.0, 12.209, 0.0], [0.0, 0.0, 12.209]]}, "structure": {"method": "r²SCAN in VASP 6.6.1 (our patched build), on a k-mesh of 3×3×3, through Γ, with our own optimiser. PBEsol first relaxed 6 starts with no symmetry in a cell of 64 atoms: the dopant on its site, with its neighbours moved out or in, with a bond broken in either of two ways, and shaken. r²SCAN then relaxed the lowest few there, each with the symmetry that it nearly had, and the best once more with no symmetry and a bond stretched. A form with less symmetry is taken only if it's lower by about 0.03 eV. In r²SCAN, a dopant whose valence differs from the replaced atom's began with a moment, and unless one is given lost it, or was lower without it. A hybrid's own relaxation, which wasn't run, might trap a carrier that this leaves free.", "site": "Ga site, beside 4 Sb", "point_group": "-43m", "keeps_the_site's_symmetry": true, "dopant's_move_ang": 0.0, "bonds_ang": ["Sb 2.655", "Sb 2.655", "Sb 2.655", "Sb 2.655"], "the_replaced_atom's_bonds_ang": ["Sb 2.643", "Sb 2.643", "Sb 2.643", "Sb 2.643"], "atoms_near_the_dopant_ang": ["Al 0.000 0.000 0.000", "Sb 1.533 -1.533 -1.533", "Sb 1.533 1.533 1.533", "Sb -1.533 -1.533 1.533", "Sb -1.533 1.533 -1.533"]}, "lattice_strain": {"method": "r²SCAN in VASP 6.6.1 (our patched build): the doped cell's stress, less the undoped cell's and corrected for the plane waves' cutoff and the forces left on its atoms, over the host's stiffness. This is the strain that would free the cell, to first order, averaged over the dopant's orientations. It includes the free carriers' own effect. The bands below are at the undoped lattice, and the gap's further change is the undoped host's under this strain, in r²SCAN.", "known_error": "Against measured lattices, for 17 dopants in Si, Ge, diamond, GaAs, GaSb and two oxides, the median error in the strain over the dopants' density was 0.25 Å³, or 9%, with every sign right, which passed our check. In those oxides, Nb's in SrTiO₃ was 1% too large, and Sn's in In₂O₃ 37% too small. It has no layered host.", "mean_linear_strain_percent": 0.027, "linear_strain_over_the_dopants'_density_ang3": 0.49, "gap's_further_change_eV": -0.006}, "bands": {"method": "Each method is a self-consistent run in VASP 6.6.1 (our patched build) on the structure above, with a Gaussian smearing of 0.08 eV and no spin–orbit coupling. Our own script unfolds its orbitals by projecting them on the host's Bloch states. A doped cell's band edge is where most of the weight of the host's edge state has gone, so the dopant's own states may lie in the gap beyond it. Where the dopant splits degenerate states, an edge or valley is the mean of those that fold onto one k-point of the cell. Changes are from the same cell with no dopant, and an edge's own shift is against the mean potential at the cores of the host's atoms beyond the dopant's neighbours. A share on an atom is that of the weight within all the atoms' spheres. Carriers count as free where over half of their orbital (or 35%, if that gives a whole number of them) lies on the host's few states nearest the edge, or nearly all on its nearest dozen, and the edge itself holds some. Two filled orbitals that share one such state evenly count as one. The plane waves reach 430 eV, with the PAW files Al_GW, Ga_d_GW and Sb_GW. The array folds host states near the conduction edge onto each other, and the dopant's self-consistent potential mixes them. The scattering potential is the root-mean-square matrix element between those that first become nearly level, about 0.14 eV from the edge and 0.89 Å⁻¹ apart, times the cell's volume. Where a second band is nearly level at the same wavevector, the mean includes the element with it too, which may be zero by symmetry. In the Born approximation the rate of scattering between them goes as its square. It isn't a mobility, and says nothing of scattering between other states. It's left out where the dopant mixes them strongly with further levels.", "known_error": "For 11 isovalent dopants in tetrahedral hosts and In₂O₃, HSE06's change of gap, with the lattice free, always had the measured sign, and a median error of 0.02 eV, or 18% (15 to 34% in the meta-GGAs). It missed our check on the differences between one host's dopants. In our tests on F in ZnO and Al in Si, a cutoff of 620 eV with finer grids moved the meta-GGAs' change of gap, Fermi level and mass by at most 1%. For Al in 54 atoms of Si, a finer k-mesh moved HSE06's by 3%, 1% and under 1%. The array's shape matters. For 147 dopants in two shapes of cell, scaled to one concentration, r²SCAN's change of gap differed by a median of 0.012 eV (28% of it), and for one in ten by over 0.04 eV, or more than its own size. ", "r²SCAN, a meta-GGA": {"k_mesh": "5×5×5, through Γ", "spin": "It was run without spin.", "outcome": "It gives no free carriers.", "gap_change_eV": 0.047, "conduction_edge": {"shift_eV": 0.037, "weight_kept_percent": 99, "on_the_dopant_percent": 0.4}, "valence_edge": {"shift_eV": -0.011, "weight_kept_percent": 100, "on_the_dopant_percent": 0.4}, "gap_between_the_cell's_filled_and_empty_bands_at_the_k_points_run_eV": 0.542, "next_valleys": [{"band": "conduction", "at": "L", "from_the_edge_when_undoped_eV": 0.194, "change_eV": -0.023}, {"band": "conduction", "at": "0.81 of the way from Γ to X", "from_the_edge_when_undoped_eV": 0.557, "change_eV": -0.038}], "conduction_band_at_the_level_that_one_electron_for_each_dopant_would_reach": {"slope_over_the_undoped_band's": 0.99, "at_each_pair_of_k_points": [0.99, 0.99, 0.99, 0.99], "with_only_the_seven_nearest_put_down_to_the_array": 0.99, "with_the_array's_own_slowing": 0.99, "weight_kept_percent": 99, "on_the_dopant_percent": 0.6, "mostly_in_its_shell": "s", "on_the_replaced_atom_when_undoped_percent": 1.5}, "scattering_potential_for_electrons_eV_ang3": 43.0}, "TASK, a meta-GGA made for band gaps": {"k_mesh": "5×5×5, through Γ", "spin": "It was run without spin.", "outcome": "It gives no free carriers.", "gap_change_eV": 0.058, "conduction_edge": {"shift_eV": 0.048, "weight_kept_percent": 98, "on_the_dopant_percent": 0.3}, "valence_edge": {"shift_eV": -0.01, "weight_kept_percent": 100, "on_the_dopant_percent": 0.3}, "gap_between_the_cell's_filled_and_empty_bands_at_the_k_points_run_eV": 0.936, "next_valleys": [{"band": "conduction", "at": "L", "from_the_edge_when_undoped_eV": 0.225, "change_eV": -0.029}, {"band": "conduction", "at": "0.81 of the way from Γ to X", "from_the_edge_when_undoped_eV": 0.684, "change_eV": -0.051}], "conduction_band_at_the_level_that_one_electron_for_each_dopant_would_reach": {"slope_over_the_undoped_band's": 0.99, "at_each_pair_of_k_points": [0.99, 0.99, 0.99, 0.99], "with_only_the_seven_nearest_put_down_to_the_array": 0.99, "with_the_array's_own_slowing": 0.98, "weight_kept_percent": 99, "on_the_dopant_percent": 0.5, "on_the_replaced_atom_when_undoped_percent": 1.5}, "scattering_potential_for_electrons_eV_ang3": 54.0}, "LAK, a meta-GGA made for gaps and bonding": {"k_mesh": "5×5×5, through Γ", "spin": "It was run without spin.", "outcome": "It gives no free carriers.", "gap_change_eV": 0.046, "conduction_edge": {"shift_eV": 0.035, "weight_kept_percent": 98, "on_the_dopant_percent": 0.4, "split_between": [{"shift_eV": 0.021, "weight_percent": 91}, {"shift_eV": 0.213, "weight_percent": 7}]}, "valence_edge": {"shift_eV": -0.011, "weight_kept_percent": 100, "on_the_dopant_percent": 0.4}, "next_valleys": [{"band": "conduction", "at": "L", "from_the_edge_when_undoped_eV": 0.126, "change_eV": -0.021}, {"band": "conduction", "at": "0.81 of the way from Γ to X", "from_the_edge_when_undoped_eV": 0.455, "change_eV": -0.037}], "conduction_band_at_the_level_that_one_electron_for_each_dopant_would_reach": {"slope_over_the_undoped_band's": 0.99, "at_each_pair_of_k_points": [0.99, 0.99, 0.99, 0.99], "with_only_the_seven_nearest_put_down_to_the_array": 0.99, "with_the_array's_own_slowing": 0.99, "weight_kept_percent": 99, "on_the_dopant_percent": 0.6, "mostly_in_its_shell": "s", "on_the_replaced_atom_when_undoped_percent": 1.5}, "scattering_potential_for_electrons_eV_ang3": 41.0}, "no_result": {"HSE06": "It wasn't run in this cell."}}, "run_times": ["PBEsol relaxation of a doped cell in VASP, 6 runs (64 atoms): 111 to 554 s each on 16 vCPUs (AMD EPYC, Intel Xeon).", "r²SCAN relaxation of a doped cell in VASP, 2 runs (64 atoms): 300 to 3,251 s each on 32 vCPUs (AMD EPYC).", "r²SCAN stress of the doped cell in VASP (64 atoms): 1,991 s on 32 vCPUs (AMD EPYC).", "r²SCAN stress of the undoped cell in VASP (64 atoms): 1,330 s on 32 vCPUs (Intel Xeon).", "r²SCAN bands of the doped cell in VASP (64 atoms): 1,441 s on 32 vCPUs (AMD EPYC).", "r²SCAN bands of the undoped cell in VASP (64 atoms): 1,510 s on 32 vCPUs (AMD EPYC).", "TASK bands of the doped cell in VASP (64 atoms): 2,455 s on 32 vCPUs (AMD EPYC).", "TASK bands of the undoped cell in VASP (64 atoms): 1,824 s on 32 vCPUs (AMD EPYC).", "LAK bands of the doped cell in VASP (64 atoms): 1,438 s on 32 vCPUs (AMD EPYC).", "LAK bands of the undoped cell in VASP (64 atoms): 1,445 s on 32 vCPUs (Intel Xeon)."]}